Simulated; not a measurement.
{"material": "amorphous Si₁O₁.₄₅N₀.₃₆ on 4H-SiC", "family": "amorphous insulators on GaN and silicon carbide", "design": {"channel": "4H-SiC", "host": "Si", "guest": null, "share": 0.3, "nitrogen": 0.2}, "what": "one periodic stack of amorphous Si₁O₁.₄₅N₀.₃₆ and 4H-SiC(0001), with two interfaces", "formula": "C120H24N16O66Si159", "method": "Quenched from the melt with the learned potential PET-MAD, and partly relaxed in r²SCAN with the channel's inner planes held. The barriers use this stack's line-up, HSE06 edges for the channel, and dielectric-dependent PBE0 edges for the vibrating glass. The channel is two mirrored halves, whose backs are capped with hydrogen and face each other across a gap.", "check_against_measurements": {"summary": "Barriers for holes were compared with 18 photoemission values from three groups, mostly of simple oxides on GaN. A change of insulator within one group's values was 0.63 eV off, against 1.03 eV for predicting no change, but among the metal oxides alone it was hardly better than predicting no change. Barriers for electrons failed the same check (1.6 eV off, no better than no change), and oxynitrides, the interface's own dipole and the other properties are unchecked.", "properties": {"barrier for holes": {"bar": "missed, with an error in a change of 0.63 eV, where 0.5 was allowed and predicting no change gives 1.03", "least_change_taken_as_resolved": "0.65 eV"}}, "failed": {"barrier for electrons": "an error in a change of 1.63 eV, against a bar of 0.50 and 1.60 for predicting no change"}}, "known_limit": "Against 12 measured cases on GaN and SiC, ten of this method's conduction edges were within about 0.8 eV, as often high as low. MgO's was about 3 eV too low, and that of an oxide of Al and Ti 1.5 eV too high. So a change in the barrier for electrons between insulators was no better than predicting none.", "caveats": ["By our own rule, a cell is partly crystallised if its cations' strongest Bragg peak is over half a perfect crystal's. Glassy ones have 0.15 to 0.4 of it, and some lie between.", "The hybrid's gaps of these glasses can miss those of real films by about 2 eV either way. Silica's is 9.9 eV against a measured 8.9 (Afanas'ev and Stesmans, 2000), and MgO's barriers on GaN are 2.3 eV for holes and 0.1 for electrons, against a measured 1.2 and 2.8 (Supardan and colleagues, 2019)."], "against_photoemission": "This very pair wasn't compared. In the check's SiO₂ on 4H-SiC, the insulator's conduction edge over the channel's valence edge is 0.13 eV above one group's measured value, and the barrier for holes is 0.88 eV above one group's measured value. Nitrogen moves the valence edge, and this design may miss by another amount.", "quench_ps": 13.8, "partly_crystallised": false, "strongest_bragg_peak_of_the_cations": 0.214, "barriers_ev": {"electrons": 3.466, "holes": 0.794}, "r2scan_gap_at_one_k_point_ev": 0.432, "largest_force_left_ev_angstrom": 0.022, "structure_from_learned_potential": {"lattice_angstrom": [[9.228, 5.328, 0.0], [-9.228, 5.328, 0.0], [0.0, 0.0, 45.568]], "sites_fractional": [["Si", 0.0024, 0.5064, 0.6045], ["Si", 0.168, 0.8379, 0.6035], ["Si", 0.0017, 0.0041, 0.6047], ["Si", 0.176, 0.3435, 0.6037], ["Si", 0.3424, 0.6708, 0.6022], ["Si", 0.3372, 0.176, 0.6021], ["Si", 0.5069, 0.5026, 0.5979], ["Si", 0.6791, 0.842, 0.6005], ["Si", 0.4992, 0.0066, 0.6018], ["Si", 0.6649, 0.3314, 0.602], ["Si", 0.8351, 0.6699, 0.5936], ["Si", 0.8353, 0.167, 0.6011], ["C", 0.1705, 0.6711, 0.5899], ["C", 0.3311, 0.0037, 0.5882], ["C", 0.1679, 0.1715, 0.5897], ["C", 0.3389, 0.5051, 0.5866], ["C", 0.5066, 0.8405, 0.5893], ["C", 0.5041, 0.3344, 0.5858], ["C", 0.6703, 0.6717, 0.5858], ["C", 0.8417, 0.0062, 0.5867], ["C", 0.669, 0.1691, 0.5875], ["C", 0.8338, 0.5004, 0.5892], ["C", 0.0026, 0.8373, 0.5882], ["C", 0.0045, 0.3402, 0.5902], ["Si", 0.1675, 0.6673, 0.5472], ["Si", 0.3326, 0.0006, 0.5466], ["Si", 0.1665, 0.1677, 0.5472], ["Si", 0.3333, 0.5002, 0.5458], ["Si", 0.5011, 0.835, 0.5467], ["Si", 0.5, 0.3322, 0.5454], ["Si", 0.6668, 0.6676, 0.5445], ["Si", 0.8354, 0.0016, 0.5459], ["Si", 0.6664, 0.1665, 0.5462], ["Si", 0.8332, 0.4989, 0.5459], ["Si", 0.0012, 0.835, 0.5458], ["Si", 0.0016, 0.3349, 0.5472], ["C", 0.1667, 0.5, 0.5324], ["C", 0.3333, 0.8333, 0.5324], ["C", 0.1667, 1.0, 0.5324], ["C", 0.3333, 0.3333, 0.5324], ["C", 0.5, 0.6667, 0.5324], ["C", 0.5, 0.1667, 0.5324], ["C", 0.6667, 0.5, 0.5324], ["C", 0.8333, 0.8333, 0.5324], ["C", 0.6667, 1.0, 0.5324], ["C", 0.8333, 0.3333, 0.5324], ["C", 0.0, 0.6667, 0.5324], ["C", 0.0, 0.1667, 0.5324], ["Si", 0.1667, 0.5, 0.4909], ["Si", 0.3333, 0.8333, 0.4909], ["Si", 0.1667, 1.0, 0.4909], ["Si", 0.3333, 0.3333, 0.4909], ["Si", 0.5, 0.6667, 0.4909], ["Si", 0.5, 0.1667, 0.4909], ["Si", 0.6667, 0.5, 0.4909], ["Si", 0.8333, 0.8333, 0.4909], ["Si", 0.6667, 1.0, 0.4909], ["Si", 0.8333, 0.3333, 0.4909], ["Si", 0.0, 0.6667, 0.4909], ["Si", 0.0, 0.1667, 0.4909], ["C", 0.1667, 0.6667, 0.477], ["C", 0.3333, 0.0, 0.477], ["C", 0.1667, 0.1667, 0.477], ["C", 0.3333, 0.5, 0.477], ["C", 0.5, 0.8333, 0.477], ["C", 0.5, 0.3333, 0.477], ["C", 0.6667, 0.6667, 0.477], ["C", 0.8333, 0.0, 0.477], ["C", 0.6667, 0.1667, 0.477], ["C", 0.8333, 0.5, 0.477], ["C", 0.0, 0.8333, 0.477], ["C", 0.0, 0.3333, 0.477], ["Si", 0.1667, 0.6667, 0.4356], ["Si", 0.3333, 0.0, 0.4356], ["Si", 0.1667, 0.1667, 0.4356], ["Si", 0.3333, 0.5, 0.4356], ["Si", 0.5, 0.8333, 0.4356], ["Si", 0.5, 0.3333, 0.4356], ["Si", 0.6667, 0.6667, 0.4356], ["Si", 0.8333, 0.0, 0.4356], ["Si", 0.6667, 0.1667, 0.4356], ["Si", 0.8333, 0.5, 0.4356], ["Si", 0.0, 0.8333, 0.4356], ["Si", 0.0, 0.3333, 0.4356], ["C", 1.0, 0.5, 0.4219], ["C", 0.1667, 0.8333, 0.4219], ["C", 0.0, 0.0, 0.4219], ["C", 0.1667, 0.3333, 0.4219], ["C", 0.3333, 0.6667, 0.4219], ["C", 0.3333, 0.1667, 0.4219], ["C", 0.5, 0.5, 0.4219], ["C", 0.6667, 0.8333, 0.4219], ["C", 0.5, 1.0, 0.4219], ["C", 0.6667, 0.3333, 0.4219], ["C", 0.8333, 0.6667, 0.4219], ["C", 0.8333, 0.1667, 0.4219], ["Si", 1.0, 0.5, 0.3804], ["Si", 0.1667, 0.8333, 0.3804], ["Si", 0.0, 0.0, 0.3804], ["Si", 0.1667, 0.3333, 0.3804], ["Si", 0.3333, 0.6667, 0.3804], ["Si", 0.3333, 0.1667, 0.3804], ["Si", 0.5, 0.5, 0.3804], ["Si", 0.6667, 0.8333, 0.3804], ["Si", 0.5, 1.0, 0.3804], ["Si", 0.6667, 0.3333, 0.3804], ["Si", 0.8333, 0.6667, 0.3804], ["Si", 0.8333, 0.1667, 0.3804], ["C", 0.1667, 0.6667, 0.3665], ["C", 0.3333, 0.0, 0.3665], ["C", 0.1667, 0.1667, 0.3665], ["C", 0.3333, 0.5, 0.3665], ["C", 0.5, 0.8333, 0.3665], ["C", 0.5, 0.3333, 0.3665], ["C", 0.6667, 0.6667, 0.3665], ["C", 0.8333, 0.0, 0.3665], ["C", 0.6667, 0.1667, 0.3665], ["C", 0.8333, 0.5, 0.3665], ["C", 0.0, 0.8333, 0.3665], ["C", 0.0, 0.3333, 0.3665], ["H", 0.1667, 0.6667, 0.343], ["H", 0.3333, 0.0, 0.343], ["H", 0.1667, 0.1667, 0.343], ["H", 0.3333, 0.5, 0.343], ["H", 0.5, 0.8333, 0.343], ["H", 0.5, 0.3333, 0.343], ["H", 0.6667, 0.6667, 0.343], ["H", 0.8333, 0.0, 0.343], ["H", 0.6667, 0.1667, 0.343], ["H", 0.8333, 0.5, 0.343], ["H", 0.0, 0.8333, 0.343], ["H", 0.0, 0.3333, 0.343], ["Si", 0.9951, 0.499, 0.0005], ["Si", 0.1621, 0.8403, 0.9999], ["Si", 0.99, 0.0029, 0.9997], ["Si", 0.1633, 0.3348, 0.9994], ["Si", 0.3344, 0.6661, 0.9994], ["Si", 0.3303, 0.1716, 0.0008], ["Si", 0.5005, 0.5031, 0.0004], ["Si", 0.6619, 0.8315, 0.0014], ["Si", 0.4957, 0.9999, 0.0028], ["Si", 0.6601, 0.3331, 0.0028], ["Si", 0.8363, 0.6721, 0.9995], ["Si", 0.8242, 0.1692, 0.0004], ["C", 0.1655, 0.6695, 0.0116], ["C", 0.3296, 0.0032, 0.0137], ["C", 0.1612, 0.1669, 0.0129], ["C", 0.3313, 0.4996, 0.0137], ["C", 0.4959, 0.8326, 0.0145], ["C", 0.4969, 0.3366, 0.0148], ["C", 0.6675, 0.6675, 0.014], ["C", 0.8256, 0.0025, 0.0137], ["C", 0.662, 0.1687, 0.0157], ["C", 0.8295, 0.5013, 0.0135], ["C", 0.9966, 0.8383, 0.0142], ["C", 0.996, 0.3325, 0.0134], ["Si", 0.1669, 0.6673, 0.0546], ["Si", 0.3322, 0.0005, 0.0555], ["Si", 0.1655, 0.1665, 0.0551], ["Si", 0.3329, 0.4998, 0.0552], ["Si", 0.4991, 0.8327, 0.0558], ["Si", 0.4995, 0.3343, 0.056], ["Si", 0.6671, 0.6666, 0.0554], ["Si", 0.832, 0.0005, 0.0554], ["Si", 0.6664, 0.1672, 0.0564], ["Si", 0.8326, 0.5005, 0.0555], ["Si", 0.9993, 0.8345, 0.0554], ["Si", 0.9994, 0.333, 0.0552], ["C", 0.1667, 0.5, 0.0689], ["C", 0.3333, 0.8333, 0.0689], ["C", 0.1667, 1.0, 0.0689], ["C", 0.3333, 0.3333, 0.0689], ["C", 0.5, 0.6667, 0.0689], ["C", 0.5, 0.1667, 0.0689], ["C", 0.6667, 0.5, 0.0689], ["C", 0.8333, 0.8333, 0.0689], ["C", 0.6667, 1.0, 0.0689], ["C", 0.8333, 0.3333, 0.0689], ["C", 0.0, 0.6667, 0.0689], ["C", 0.0, 0.1667, 0.0689], ["Si", 0.1667, 0.5, 0.1105], ["Si", 0.3333, 0.8333, 0.1105], ["Si", 0.1667, 1.0, 0.1105], ["Si", 0.3333, 0.3333, 0.1105], ["Si", 0.5, 0.6667, 0.1105], ["Si", 0.5, 0.1667, 0.1105], ["Si", 0.6667, 0.5, 0.1105], ["Si", 0.8333, 0.8333, 0.1105], ["Si", 0.6667, 1.0, 0.1105], ["Si", 0.8333, 0.3333, 0.1105], ["Si", 0.0, 0.6667, 0.1105], ["Si", 0.0, 0.1667, 0.1105], ["C", 0.1667, 0.6667, 0.1243], ["C", 0.3333, 0.0, 0.1243], ["C", 0.1667, 0.1667, 0.1243], ["C", 0.3333, 0.5, 0.1243], ["C", 0.5, 0.8333, 0.1243], ["C", 0.5, 0.3333, 0.1243], ["C", 0.6667, 0.6667, 0.1243], ["C", 0.8333, 0.0, 0.1243], ["C", 0.6667, 0.1667, 0.1243], ["C", 0.8333, 0.5, 0.1243], ["C", 0.0, 0.8333, 0.1243], ["C", 0.0, 0.3333, 0.1243], ["Si", 0.1667, 0.6667, 0.1658], ["Si", 0.3333, 0.0, 0.1658], ["Si", 0.1667, 0.1667, 0.1658], ["Si", 0.3333, 0.5, 0.1658], ["Si", 0.5, 0.8333, 0.1658], ["Si", 0.5, 0.3333, 0.1658], ["Si", 0.6667, 0.6667, 0.1658], ["Si", 0.8333, 0.0, 0.1658], ["Si", 0.6667, 0.1667, 0.1658], ["Si", 0.8333, 0.5, 0.1658], ["Si", 0.0, 0.8333, 0.1658], ["Si", 0.0, 0.3333, 0.1658], ["C", 1.0, 0.5, 0.1795], ["C", 0.1667, 0.8333, 0.1795], ["C", 0.0, 0.0, 0.1795], ["C", 0.1667, 0.3333, 0.1795], ["C", 0.3333, 0.6667, 0.1795], ["C", 0.3333, 0.1667, 0.1795], ["C", 0.5, 0.5, 0.1795], ["C", 0.6667, 0.8333, 0.1795], ["C", 0.5, 1.0, 0.1795], ["C", 0.6667, 0.3333, 0.1795], ["C", 0.8333, 0.6667, 0.1795], ["C", 0.8333, 0.1667, 0.1795], ["Si", 1.0, 0.5, 0.221], ["Si", 0.1667, 0.8333, 0.221], ["Si", 0.0, 0.0, 0.221], ["Si", 0.1667, 0.3333, 0.221], ["Si", 0.3333, 0.6667, 0.221], ["Si", 0.3333, 0.1667, 0.221], ["Si", 0.5, 0.5, 0.221], ["Si", 0.6667, 0.8333, 0.221], ["Si", 0.5, 1.0, 0.221], ["Si", 0.6667, 0.3333, 0.221], ["Si", 0.8333, 0.6667, 0.221], ["Si", 0.8333, 0.1667, 0.221], ["C", 0.1667, 0.6667, 0.2349], ["C", 0.3333, 0.0, 0.2349], ["C", 0.1667, 0.1667, 0.2349], ["C", 0.3333, 0.5, 0.2349], ["C", 0.5, 0.8333, 0.2349], ["C", 0.5, 0.3333, 0.2349], ["C", 0.6667, 0.6667, 0.2349], ["C", 0.8333, 0.0, 0.2349], ["C", 0.6667, 0.1667, 0.2349], ["C", 0.8333, 0.5, 0.2349], ["C", 0.0, 0.8333, 0.2349], ["C", 0.0, 0.3333, 0.2349], ["H", 0.1667, 0.6667, 0.2583], ["H", 0.3333, 0.0, 0.2583], ["H", 0.1667, 0.1667, 0.2583], ["H", 0.3333, 0.5, 0.2583], ["H", 0.5, 0.8333, 0.2583], ["H", 0.5, 0.3333, 0.2583], ["H", 0.6667, 0.6667, 0.2583], ["H", 0.8333, 0.0, 0.2583], ["H", 0.6667, 0.1667, 0.2583], ["H", 0.8333, 0.5, 0.2583], ["H", 0.0, 0.8333, 0.2583], ["H", 0.0, 0.3333, 0.2583], ["O", 0.3632, 0.6586, 0.9638], ["Si", 0.0105, 0.7776, 0.9422], ["O", 0.2197, 0.1841, 0.7759], ["O", 0.9668, 0.0329, 0.7423], ["N", 0.1804, 0.576, 0.6838], ["O", 0.172, 0.847, 0.7901], ["O", 0.565, 0.6728, 0.769], ["O", 0.6459, 0.8041, 0.966], ["O", 0.7346, 0.3961, 0.8192], ["O", 0.342, 0.6305, 0.8681], ["O", 0.4568, 0.3969, 0.7538], ["N", 0.7368, 0.5481, 0.7734], ["Si", 0.7681, 0.5596, 0.8081], ["Si", 0.487, 0.3404, 0.949], ["Si", 0.5113, 0.1832, 0.8949], ["N", 0.3626, 0.0515, 0.8823], ["O", 0.0504, 0.1649, 0.9179], ["O", 0.6273, 0.305, 0.965], ["Si", 0.2842, 0.5337, 0.6619], ["Si", 0.6106, 0.5546, 0.7546], ["O", 0.3512, 0.1154, 0.7376], ["Si", 0.5026, 0.1756, 0.6529], ["N", 0.3651, 0.2091, 0.64], ["Si", 0.6409, 0.2408, 0.8025], ["O", 0.5088, 0.0139, 0.9672], ["O", 0.4934, 0.3035, 0.9159], ["Si", 0.3825, 0.2296, 0.7639], ["Si", 0.2614, 0.7754, 0.8031], ["Si", 0.3796, 0.3742, 0.6512], ["N", 0.9389, 0.693, 0.8229], ["Si", 0.9956, 0.4897, 0.6756], ["O", 0.9354, 0.4907, 0.864], ["Si", 0.3457, 0.0426, 0.7061], ["O", 0.1604, 0.9731, 0.8366], ["O", 0.9855, 0.8824, 0.9204], ["O", 0.6569, 0.5909, 0.828], ["O", 0.5236, 0.4985, 0.633], ["O", 0.9776, 0.4859, 0.9655], ["O", 0.4737, 0.1787, 0.6874], ["Si", 0.8481, 0.6648, 0.708], ["O", 0.3642, 0.8892, 0.8329], ["N", 0.9951, 0.9822, 0.642], ["N", 0.9151, 0.5433, 0.7013], ["N", 0.4046, 0.492, 0.6805], ["Si", 0.6397, 0.154, 0.9511], ["O", 0.9925, 0.224, 0.782], ["O", 0.9873, 0.5182, 0.6399], ["O", 0.8819, 0.0488, 0.6871], ["N", 0.4533, 0.724, 0.7106], ["O", 0.5837, 0.8474, 0.817], ["Si", 0.7854, 0.438, 0.8821], ["Si", 0.6473, 0.8532, 0.893], ["O", 0.8657, 0.687, 0.9637], ["Si", 0.2564, 0.9348, 0.8588], ["O", 0.4856, 0.2117, 0.789], ["O", 0.6803, 0.9481, 0.7325], ["Si", 0.4874, 0.7154, 0.7934], ["Si", 0.2879, 0.7132, 0.7097], ["O", 0.6529, 0.3105, 0.6383], ["O", 0.1734, 0.6675, 0.7367], ["O", 0.3559, 0.6678, 0.6377], ["Si", 0.0763, 0.9046, 0.6626], ["Si", 0.8479, 0.0538, 0.7238], ["O", 0.3781, 0.5718, 0.8124], ["Si", 0.5532, 0.9194, 0.7064], ["O", 0.1497, 0.86, 0.9645], ["Si", 0.9982, 0.5891, 0.7361], ["N", 0.6447, 0.0609, 0.6841], ["Si", 0.8073, 0.1502, 0.6709], ["Si", 0.8244, 0.8785, 0.6636], ["O", 0.3486, 0.2046, 0.9652], ["Si", 0.0336, 0.6376, 0.8451], ["Si", 0.5477, 0.9505, 0.8375], ["O", 0.783, 0.9603, 0.9144], ["O", 0.6984, 0.7713, 0.871], ["Si", 0.3335, 0.4778, 0.8787], ["O", 0.1523, 0.8428, 0.6393], ["O", 0.5284, 0.7252, 0.9155], ["O", 0.5891, 0.938, 0.8718], ["O", 0.74, 0.2216, 0.7781], ["N", 0.6653, 0.6055, 0.7182], ["O", 0.7929, 0.1767, 0.9643], ["N", 0.9088, 0.7876, 0.6791], ["Si", 0.1372, 0.3311, 0.9284], ["O", 0.9615, 0.4582, 0.7597], ["O", 0.6014, 0.1327, 0.9177], ["Si", 0.8982, 0.2854, 0.7634], ["O", 0.0634, 0.4231, 0.9181], ["O", 0.2072, 0.3887, 0.853], ["O", 0.8259, 0.1424, 0.6359], ["O", 0.6423, 0.2908, 0.873], ["O", 0.1916, 0.9889, 0.6889], ["O", 0.6723, 0.7923, 0.6827], ["Si", 0.0447, 0.1047, 0.7738], ["Si", 0.5097, 0.669, 0.9489], ["N", 0.5099, 0.5054, 0.9611], ["O", 0.043, 0.6691, 0.9236], ["O", 0.6148, 0.1143, 0.8266], ["O", 0.8179, 0.4158, 0.9164], ["O", 0.9618, 0.0083, 0.9646], ["N", 0.3783, 0.9027, 0.7088], ["O", 0.3783, 0.7733, 0.7814], ["O", 0.4811, 0.0284, 0.6368], ["O", 0.9514, 0.7151, 0.7384], ["O", 0.7166, 0.8387, 0.6343], ["Si", 0.649, 0.6064, 0.8625], ["O", 0.292, 0.4142, 0.9118], ["Si", 0.978, 0.4995, 0.9303], ["Si", 0.9393, 0.0023, 0.9287], ["Si", 0.0538, 0.8699, 0.8102], ["O", 0.1382, 0.7678, 0.8679], ["O", 0.9236, 0.3165, 0.678], ["O", 0.16, 0.3381, 0.9637], ["O", 0.9864, 0.9608, 0.7953], ["Si", 0.2579, 0.5465, 0.8367], ["N", 0.156, 0.6163, 0.823], ["Si", 0.5481, 0.6435, 0.6977], ["N", 0.219, 0.373, 0.6409], ["O", 0.8866, 0.2184, 0.7312], ["O", 0.7571, 0.5728, 0.8815], ["O", 0.4876, 0.4908, 0.8735]]}, "structure_after_r2scan": {"lattice_angstrom": [[9.228, 5.328, 0.0], [-9.228, 5.328, 0.0], [0.0, 0.0, 45.568]], "sites_fractional": [["Si", 0.0017, 0.5017, 0.6044], ["Si", 0.1678, 0.8333, 0.6029], ["Si", 0.0009, 0.9989, 0.6046], ["Si", 0.1754, 0.3392, 0.6034], ["Si", 0.342, 0.6666, 0.6023], ["Si", 0.3371, 0.1717, 0.6019], ["Si", 0.5062, 0.4991, 0.5977], ["Si", 0.6784, 0.8382, 0.6007], ["Si", 0.4991, 0.0027, 0.6014], ["Si", 0.6641, 0.3276, 0.602], ["Si", 0.8345, 0.6674, 0.5942], ["Si", 0.8341, 0.1624, 0.6011], ["C", 0.1703, 0.6669, 0.5898], ["C", 0.3311, 0.0002, 0.5878], ["C", 0.1675, 0.1675, 0.5895], ["C", 0.3383, 0.502, 0.5863], ["C", 0.5058, 0.8367, 0.5892], ["C", 0.5036, 0.3313, 0.5856], ["C", 0.6695, 0.6682, 0.5856], ["C", 0.8408, 0.0026, 0.5866], ["C", 0.6691, 0.1661, 0.5873], ["C", 0.8335, 0.498, 0.5893], ["C", 0.0026, 0.8337, 0.5877], ["C", 0.0032, 0.3359, 0.5901], ["Si", 0.1676, 0.6664, 0.5474], ["Si", 0.3325, 0.0001, 0.5466], ["Si", 0.1663, 0.1668, 0.5474], ["Si", 0.3333, 0.4998, 0.5459], ["Si", 0.5012, 0.8344, 0.5469], ["Si", 0.5, 0.3317, 0.5455], ["Si", 0.6668, 0.6671, 0.5447], ["Si", 0.8354, 0.001, 0.5461], ["Si", 0.6664, 0.1661, 0.5463], ["Si", 0.8329, 0.4987, 0.546], ["Si", 0.0009, 0.8343, 0.5458], ["Si", 0.0015, 0.3341, 0.5474], ["C", 0.1667, 0.5, 0.5324], ["C", 0.3333, 0.8333, 0.5324], ["C", 0.1667, 1.0, 0.5324], ["C", 0.3333, 0.3333, 0.5324], ["C", 0.5, 0.6667, 0.5324], ["C", 0.5, 0.1667, 0.5324], ["C", 0.6667, 0.5, 0.5324], ["C", 0.8333, 0.8333, 0.5324], ["C", 0.6667, 1.0, 0.5324], ["C", 0.8333, 0.3333, 0.5324], ["C", 0.0, 0.6667, 0.5324], ["C", 0.0, 0.1667, 0.5324], ["Si", 0.1667, 0.5, 0.4909], ["Si", 0.3333, 0.8333, 0.4909], ["Si", 0.1667, 1.0, 0.4909], ["Si", 0.3333, 0.3333, 0.4909], ["Si", 0.5, 0.6667, 0.4909], ["Si", 0.5, 0.1667, 0.4909], ["Si", 0.6667, 0.5, 0.4909], ["Si", 0.8333, 0.8333, 0.4909], ["Si", 0.6667, 1.0, 0.4909], ["Si", 0.8333, 0.3333, 0.4909], ["Si", 0.0, 0.6667, 0.4909], ["Si", 0.0, 0.1667, 0.4909], ["C", 0.1667, 0.6667, 0.477], ["C", 0.3333, 0.0, 0.477], ["C", 0.1667, 0.1667, 0.477], ["C", 0.3333, 0.5, 0.477], ["C", 0.5, 0.8333, 0.477], ["C", 0.5, 0.3333, 0.477], ["C", 0.6667, 0.6667, 0.477], ["C", 0.8333, 0.0, 0.477], ["C", 0.6667, 0.1667, 0.477], ["C", 0.8333, 0.5, 0.477], ["C", 0.0, 0.8333, 0.477], ["C", 0.0, 0.3333, 0.477], ["Si", 0.1667, 0.6667, 0.4356], ["Si", 0.3333, 0.0, 0.4356], ["Si", 0.1667, 0.1667, 0.4356], ["Si", 0.3333, 0.5, 0.4356], ["Si", 0.5, 0.8333, 0.4356], ["Si", 0.5, 0.3333, 0.4356], ["Si", 0.6667, 0.6667, 0.4356], ["Si", 0.8333, 0.0, 0.4356], ["Si", 0.6667, 0.1667, 0.4356], ["Si", 0.8333, 0.5, 0.4356], ["Si", 0.0, 0.8333, 0.4356], ["Si", 0.0, 0.3333, 0.4356], ["C", 1.0, 0.5, 0.4219], ["C", 0.1667, 0.8333, 0.4219], ["C", 0.0, 0.0, 0.4219], ["C", 0.1667, 0.3333, 0.4219], ["C", 0.3333, 0.6667, 0.4219], ["C", 0.3333, 0.1667, 0.4219], ["C", 0.5, 0.5, 0.4219], ["C", 0.6667, 0.8333, 0.4219], ["C", 0.5, 1.0, 0.4219], ["C", 0.6667, 0.3333, 0.4219], ["C", 0.8333, 0.6667, 0.4219], ["C", 0.8333, 0.1667, 0.4219], ["Si", 1.0, 0.5, 0.3804], ["Si", 0.1667, 0.8333, 0.3804], ["Si", 0.0, 0.0, 0.3804], ["Si", 0.1667, 0.3333, 0.3804], ["Si", 0.3333, 0.6667, 0.3804], ["Si", 0.3333, 0.1667, 0.3804], ["Si", 0.5, 0.5, 0.3804], ["Si", 0.6667, 0.8333, 0.3804], ["Si", 0.5, 1.0, 0.3804], ["Si", 0.6667, 0.3333, 0.3804], ["Si", 0.8333, 0.6667, 0.3804], ["Si", 0.8333, 0.1667, 0.3804], ["C", 0.1667, 0.6667, 0.3665], ["C", 0.3333, 0.0, 0.3665], ["C", 0.1667, 0.1667, 0.3665], ["C", 0.3333, 0.5, 0.3665], ["C", 0.5, 0.8333, 0.3665], ["C", 0.5, 0.3333, 0.3665], ["C", 0.6667, 0.6667, 0.3665], ["C", 0.8333, 0.0, 0.3665], ["C", 0.6667, 0.1667, 0.3665], ["C", 0.8333, 0.5, 0.3665], ["C", 0.0, 0.8333, 0.3665], ["C", 0.0, 0.3333, 0.3665], ["H", 0.1667, 0.6667, 0.343], ["H", 0.3333, 0.0, 0.343], ["H", 0.1667, 0.1667, 0.343], ["H", 0.3333, 0.5, 0.343], ["H", 0.5, 0.8333, 0.343], ["H", 0.5, 0.3333, 0.343], ["H", 0.6667, 0.6667, 0.343], ["H", 0.8333, 0.0, 0.343], ["H", 0.6667, 0.1667, 0.343], ["H", 0.8333, 0.5, 0.343], ["H", 0.0, 0.8333, 0.343], ["H", 0.0, 0.3333, 0.343], ["Si", 0.9956, 0.496, 0.9999], ["Si", 0.1626, 0.8366, 0.9995], ["Si", 0.9906, 0.9997, 0.9992], ["Si", 0.1636, 0.3316, 0.999], ["Si", 0.3353, 0.6631, 0.9989], ["Si", 0.3303, 0.1682, 0.0004], ["Si", 0.5006, 0.4987, 0.9998], ["Si", 0.6622, 0.8284, 0.0009], ["Si", 0.496, 0.9971, 0.0024], ["Si", 0.6608, 0.3297, 0.0022], ["Si", 0.8369, 0.6695, 0.9991], ["Si", 0.825, 0.1661, 0.0001], ["C", 0.166, 0.6665, 0.0114], ["C", 0.3297, 0.0002, 0.0136], ["C", 0.1615, 0.1643, 0.0128], ["C", 0.3315, 0.4965, 0.0134], ["C", 0.4964, 0.8303, 0.0144], ["C", 0.4976, 0.3332, 0.0146], ["C", 0.6677, 0.6645, 0.0138], ["C", 0.8262, 0.9995, 0.0135], ["C", 0.6626, 0.1662, 0.0156], ["C", 0.8299, 0.4987, 0.0131], ["C", 0.9973, 0.8359, 0.014], ["C", 0.9967, 0.3304, 0.0132], ["Si", 0.1671, 0.6667, 0.0544], ["Si", 0.3321, 0.9999, 0.0553], ["Si", 0.1654, 0.1659, 0.0548], ["Si", 0.333, 0.4992, 0.0549], ["Si", 0.4991, 0.8323, 0.0555], ["Si", 0.4997, 0.3338, 0.0558], ["Si", 0.6672, 0.666, 0.0552], ["Si", 0.8319, 0.9999, 0.0551], ["Si", 0.6664, 0.1668, 0.0562], ["Si", 0.8324, 0.4999, 0.0551], ["Si", 0.9993, 0.8341, 0.0551], ["Si", 0.9995, 0.3324, 0.055], ["C", 0.1667, 0.5, 0.0689], ["C", 0.3333, 0.8333, 0.0689], ["C", 0.1667, 1.0, 0.0689], ["C", 0.3333, 0.3333, 0.0689], ["C", 0.5, 0.6667, 0.0689], ["C", 0.5, 0.1667, 0.0689], ["C", 0.6667, 0.5, 0.0689], ["C", 0.8333, 0.8333, 0.0689], ["C", 0.6667, 1.0, 0.0689], ["C", 0.8333, 0.3333, 0.0689], ["C", 0.0, 0.6667, 0.0689], ["C", 0.0, 0.1667, 0.0689], ["Si", 0.1667, 0.5, 0.1105], ["Si", 0.3333, 0.8333, 0.1105], ["Si", 0.1667, 1.0, 0.1105], ["Si", 0.3333, 0.3333, 0.1105], ["Si", 0.5, 0.6667, 0.1105], ["Si", 0.5, 0.1667, 0.1105], ["Si", 0.6667, 0.5, 0.1105], ["Si", 0.8333, 0.8333, 0.1105], ["Si", 0.6667, 1.0, 0.1105], ["Si", 0.8333, 0.3333, 0.1105], ["Si", 0.0, 0.6667, 0.1105], ["Si", 0.0, 0.1667, 0.1105], ["C", 0.1667, 0.6667, 0.1243], ["C", 0.3333, 0.0, 0.1243], ["C", 0.1667, 0.1667, 0.1243], ["C", 0.3333, 0.5, 0.1243], ["C", 0.5, 0.8333, 0.1243], ["C", 0.5, 0.3333, 0.1243], ["C", 0.6667, 0.6667, 0.1243], ["C", 0.8333, 0.0, 0.1243], ["C", 0.6667, 0.1667, 0.1243], ["C", 0.8333, 0.5, 0.1243], ["C", 0.0, 0.8333, 0.1243], ["C", 0.0, 0.3333, 0.1243], ["Si", 0.1667, 0.6667, 0.1658], ["Si", 0.3333, 0.0, 0.1658], ["Si", 0.1667, 0.1667, 0.1658], ["Si", 0.3333, 0.5, 0.1658], ["Si", 0.5, 0.8333, 0.1658], ["Si", 0.5, 0.3333, 0.1658], ["Si", 0.6667, 0.6667, 0.1658], ["Si", 0.8333, 0.0, 0.1658], ["Si", 0.6667, 0.1667, 0.1658], ["Si", 0.8333, 0.5, 0.1658], ["Si", 0.0, 0.8333, 0.1658], ["Si", 0.0, 0.3333, 0.1658], ["C", 1.0, 0.5, 0.1795], ["C", 0.1667, 0.8333, 0.1795], ["C", 0.0, 0.0, 0.1795], ["C", 0.1667, 0.3333, 0.1795], ["C", 0.3333, 0.6667, 0.1795], ["C", 0.3333, 0.1667, 0.1795], ["C", 0.5, 0.5, 0.1795], ["C", 0.6667, 0.8333, 0.1795], ["C", 0.5, 1.0, 0.1795], ["C", 0.6667, 0.3333, 0.1795], ["C", 0.8333, 0.6667, 0.1795], ["C", 0.8333, 0.1667, 0.1795], ["Si", 1.0, 0.5, 0.221], ["Si", 0.1667, 0.8333, 0.221], ["Si", 0.0, 0.0, 0.221], ["Si", 0.1667, 0.3333, 0.221], ["Si", 0.3333, 0.6667, 0.221], ["Si", 0.3333, 0.1667, 0.221], ["Si", 0.5, 0.5, 0.221], ["Si", 0.6667, 0.8333, 0.221], ["Si", 0.5, 1.0, 0.221], ["Si", 0.6667, 0.3333, 0.221], ["Si", 0.8333, 0.6667, 0.221], ["Si", 0.8333, 0.1667, 0.221], ["C", 0.1667, 0.6667, 0.2349], ["C", 0.3333, 0.0, 0.2349], ["C", 0.1667, 0.1667, 0.2349], ["C", 0.3333, 0.5, 0.2349], ["C", 0.5, 0.8333, 0.2349], ["C", 0.5, 0.3333, 0.2349], ["C", 0.6667, 0.6667, 0.2349], ["C", 0.8333, 0.0, 0.2349], ["C", 0.6667, 0.1667, 0.2349], ["C", 0.8333, 0.5, 0.2349], ["C", 0.0, 0.8333, 0.2349], ["C", 0.0, 0.3333, 0.2349], ["H", 0.1667, 0.6667, 0.2583], ["H", 0.3333, 0.0, 0.2583], ["H", 0.1667, 0.1667, 0.2583], ["H", 0.3333, 0.5, 0.2583], ["H", 0.5, 0.8333, 0.2583], ["H", 0.5, 0.3333, 0.2583], ["H", 0.6667, 0.6667, 0.2583], ["H", 0.8333, 0.0, 0.2583], ["H", 0.6667, 0.1667, 0.2583], ["H", 0.8333, 0.5, 0.2583], ["H", 0.0, 0.8333, 0.2583], ["H", 0.0, 0.3333, 0.2583], ["O", 0.3654, 0.6541, 0.9635], ["Si", 0.0116, 0.771, 0.9418], ["O", 0.2185, 0.1668, 0.7755], ["O", 0.9662, 0.0124, 0.7416], ["N", 0.1799, 0.5663, 0.6832], ["O", 0.1748, 0.8236, 0.7892], ["O", 0.57, 0.6543, 0.7683], ["O", 0.6455, 0.7987, 0.9656], ["O", 0.7365, 0.3742, 0.8185], ["O", 0.348, 0.6093, 0.8672], ["O", 0.4578, 0.3785, 0.7532], ["N", 0.7395, 0.526, 0.7725], ["Si", 0.7708, 0.5374, 0.8072], ["Si", 0.4859, 0.3314, 0.9479], ["Si", 0.5128, 0.1651, 0.8941], ["N", 0.3681, 0.0316, 0.8807], ["O", 0.0449, 0.1596, 0.9176], ["O", 0.628, 0.299, 0.9644], ["Si", 0.2855, 0.5255, 0.662], ["Si", 0.6136, 0.5342, 0.7542], ["O", 0.3487, 0.0989, 0.7375], ["Si", 0.5019, 0.1676, 0.653], ["N", 0.3655, 0.2022, 0.6397], ["Si", 0.6406, 0.2205, 0.8014], ["O", 0.5094, 0.0103, 0.9669], ["O", 0.4915, 0.284, 0.9155], ["Si", 0.3817, 0.2121, 0.7639], ["Si", 0.2632, 0.751, 0.8021], ["Si", 0.3787, 0.3655, 0.6511], ["N", 0.9428, 0.6698, 0.8219], ["Si", 0.9955, 0.4763, 0.6754], ["O", 0.9388, 0.4677, 0.8631], ["Si", 0.3445, 0.029, 0.7059], ["O", 0.1636, 0.9502, 0.8356], ["O", 0.9932, 0.8801, 0.9201], ["O", 0.6623, 0.5721, 0.8274], ["O", 0.5218, 0.4912, 0.6327], ["O", 0.9783, 0.4798, 0.965], ["O", 0.4717, 0.1669, 0.6874], ["Si", 0.8487, 0.6499, 0.7076], ["O", 0.3665, 0.867, 0.832], ["N", 0.9934, 0.97, 0.6418], ["N", 0.9125, 0.5262, 0.701], ["N", 0.404, 0.4803, 0.6803], ["Si", 0.6415, 0.1478, 0.9506], ["O", 0.9873, 0.1992, 0.7815], ["O", 0.9852, 0.5069, 0.6398], ["O", 0.8796, 0.0327, 0.6865], ["N", 0.4529, 0.7119, 0.7096], ["O", 0.5863, 0.8267, 0.8163], ["Si", 0.79, 0.4184, 0.8812], ["Si", 0.6495, 0.8358, 0.892], ["O", 0.8663, 0.6835, 0.9633], ["Si", 0.2603, 0.9121, 0.8576], ["O", 0.4845, 0.192, 0.7886], ["O", 0.6804, 0.9324, 0.7317], ["Si", 0.4909, 0.6939, 0.7927], ["Si", 0.2873, 0.7008, 0.7097], ["O", 0.651, 0.3039, 0.6381], ["O", 0.1715, 0.6513, 0.7363], ["O", 0.3566, 0.6596, 0.6377], ["Si", 0.0753, 0.8933, 0.6624], ["Si", 0.8485, 0.0363, 0.7235], ["O", 0.3828, 0.5494, 0.8116], ["Si", 0.5528, 0.9076, 0.7061], ["O", 0.1508, 0.8515, 0.9641], ["Si", 0.9957, 0.5713, 0.736], ["N", 0.644, 0.0495, 0.6838], ["Si", 0.8073, 0.138, 0.6711], ["Si", 0.8234, 0.8651, 0.6636], ["O", 0.3485, 0.1989, 0.9649], ["Si", 0.0374, 0.6149, 0.8442], ["Si", 0.55, 0.9305, 0.8363], ["O", 0.7841, 0.9453, 0.9135], ["O", 0.7011, 0.7511, 0.871], ["Si", 0.3386, 0.4565, 0.8778], ["O", 0.1521, 0.8344, 0.6386], ["O", 0.5295, 0.7115, 0.9149], ["O", 0.592, 0.9195, 0.8707], ["O", 0.7369, 0.201, 0.7763], ["N", 0.6659, 0.5887, 0.7177], ["O", 0.794, 0.1711, 0.9641], ["N", 0.9088, 0.773, 0.6784], ["Si", 0.1415, 0.3251, 0.928], ["O", 0.9623, 0.4387, 0.7591], ["O", 0.6052, 0.1192, 0.9173], ["Si", 0.8975, 0.2653, 0.7628], ["O", 0.0805, 0.429, 0.918], ["O", 0.2131, 0.3666, 0.8523], ["O", 0.8207, 0.1324, 0.6357], ["O", 0.6448, 0.2726, 0.8725], ["O", 0.1919, 0.9769, 0.6883], ["O", 0.6711, 0.7744, 0.6821], ["Si", 0.0432, 0.0826, 0.7734], ["Si", 0.5108, 0.6617, 0.9485], ["N", 0.511, 0.4981, 0.9604], ["O", 0.0387, 0.6603, 0.9228], ["O", 0.6157, 0.0931, 0.8253], ["O", 0.8242, 0.3982, 0.9157], ["O", 0.9615, 0.0021, 0.9642], ["N", 0.3777, 0.8898, 0.7082], ["O", 0.3803, 0.7493, 0.7806], ["O", 0.4802, 0.022, 0.6363], ["O", 0.9526, 0.7006, 0.7378], ["O", 0.7181, 0.8322, 0.634], ["Si", 0.6544, 0.5871, 0.8619], ["O", 0.2957, 0.396, 0.9113], ["Si", 0.9826, 0.4928, 0.9298], ["Si", 0.9406, 0.9951, 0.9283], ["Si", 0.0565, 0.8466, 0.8093], ["O", 0.143, 0.745, 0.8669], ["O", 0.93, 0.3036, 0.6772], ["O", 0.1621, 0.3319, 0.9634], ["O", 0.9892, 0.9374, 0.7943], ["Si", 0.2626, 0.5245, 0.8359], ["N", 0.159, 0.5917, 0.822], ["Si", 0.5482, 0.6292, 0.6981], ["N", 0.2202, 0.3669, 0.6403], ["O", 0.8901, 0.2017, 0.7303], ["O", 0.7638, 0.5545, 0.8807], ["O", 0.4933, 0.4702, 0.8731]]}, "definitions": "The barrier for holes is the channel's valence edge less the insulator's, and that for electrons is the insulator's conduction edge less the channel's. By our own rule, the glass's valence edge passes over one filled level for every 20 anions, which in oxides usually puts it 0.2 to 0.7 eV under the highest, and with nitrogen can put it further. Its conduction edge passes over up to as many empty levels that are spread over fewer than ten atoms.", "run_times": ["r²SCAN and HSE06 on the channel's crystal (8 atoms): 8 s on 16 vCPUs (Intel Xeon).", "melt, quench and vibrations of the glass with PET-MAD, 6 runs (121 atoms): 1,526 to 1,768 s each on 4 vCPUs (Intel Xeon).", "r²SCAN relaxation of the glass in the DFT code, 6 runs (121 atoms): 119 to 493 s each on 16 vCPUs (AMD EPYC, Intel Xeon).", "levels of the glass in the DFT code, once with HSE06 and twice with dielectric-dependent PBE0, 6 runs (121 atoms): 172 to 542 s each on 16 vCPUs (AMD EPYC, Intel Xeon).", "melt and quench of the insulator on the channel with PET-MAD, 10 runs (289 atoms): 867 to 2,066 s each on 16 vCPUs (AMD EPYC, Intel Xeon).", "r²SCAN relaxation of the stack in the DFT code, 10 runs (385 atoms): 132 to 628 s each on 16 vCPUs (AMD EPYC, Intel Xeon)."]}